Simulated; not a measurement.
{"formula": "La2Pd2AsP", "space_group": "P-6m2", "property": "relaxed structure and formation energy", "method": {"name": "r²SCAN", "program": "dft", "known_error": "On compounds other than oxides and halides in our tests, it missed measured formation enthalpies by 0.06 eV per atom and volumes by 1.6% on average. Its competing phases and elements may have used one too. Put on one zero, their energies agreed within 0.13 meV per atom in nine of ten, but about one magnetic run in fifty ended in another state."}, "notes": ["A learned potential took the relaxation's first steps, and DFT finished it. No distortion of lower symmetry was looked for, except any that an order of spins or orbitals brings, so the crystal may be unstable against one.", "The hull is built from a list of measured and predicted phases of these elements, in the same method. Most of those were relaxed by a learned potential and then loosely by DFT, which in a few left the potential's cell as it was.", "In our tests the cohesive energies of 22 transition metals missed by 0.4 eV per atom on average, and a compound carries its elements' errors in proportion.", "The states at the Fermi level are averaged over about 0.1 eV.", "A label such as Pd1 counts that element's sites, in the structure's order.", "Our list of phases has no other structure of this formula, so none was compared."], "structure": {"cell": {"a": 4.346, "c": 7.994}, "sites": [["La", "2g", 0, 0, 0.2465], ["Pd", "1c", "1/3", "2/3", 0], ["Pd", "1f", "2/3", "1/3", 0.5], ["As", "1d", "1/3", "2/3", 0.5], ["P", "1e", "2/3", "1/3", 0]], "relaxed_in": "r²SCAN", "before_relaxation": {"source": "a calculated one from the Open Quantum Materials Database", "space_group": "P-6m2", "cell": {"a": 4.36, "c": 7.991}, "sites": [["La", "2g", 0, 0, 0.2458], ["Pd", "1c", "1/3", "2/3", 0], ["Pd", "1f", "2/3", "1/3", 0.5], ["As", "1d", "1/3", "2/3", 0.5], ["P", "1e", "2/3", "1/3", 0]]}}, "values": {"formation_energy_eV_per_atom": -1.413, "energy_above_hull_meV_per_atom": 7, "cohesive_energy_eV_per_atom": 5.13, "band_gap_eV": 0.0, "states_at_fermi_level_per_eV_per_atom": 0.14, "unenhanced_sommerfeld_coefficient_mJ_per_K2_per_mol_of_atoms": 0.34, "density_g_per_cm3": 7.57, "volume_Å3_per_atom": 21.8, "magnetic_order": "none", "dimensions_of_bonding": 3, "is_polar": false, "nearest_neighbours_Å": {"Pd–As": 2.51, "Pd–P": 2.51, "La–Pd": 3.19}, "neighbours": {"La": "6 Pd (3 at 3.19 and 3 at 3.23 Å), 3 P at 3.19 Å, 3 As at 3.23 Å and 2 La at 3.94 and 4.05 Å [LaP₃As₃ octahedron, angles 85 to 95°]", "Pd1": "3 P at 2.51 Å and 6 La at 3.19 Å [PdP₃ trigonal plane]", "Pd2": "3 As at 2.51 Å and 6 La at 3.23 Å [PdAs₃ trigonal plane]", "As": "3 Pd at 2.51 Å and 6 La at 3.23 Å", "P": "3 Pd at 2.51 Å and 6 La at 3.19 Å"}, "lowest_mixture_of_other_formulas": [{"formula": "LaPdAs", "space_group": "P6_3/mmc", "share_of_atoms": 0.5, "formation_energy_eV_per_atom": -1.398, "structure_is_from": "the Materials Project"}, {"formula": "LaPdP", "space_group": "P6_3/mmc", "share_of_atoms": 0.5, "formation_energy_eV_per_atom": -1.442, "structure_is_from": "the Materials Project"}], "energy_above_that_mixture_meV_per_atom": 7}, "notes_on_the_results": {"notes": ["Through its 3 As and 3 P, La shares faces with 2 La, edges with 6 La and 6 Pd, and corners with 12 La (La–P/As–La 134°) and 6 Pd. Through its 3 P, Pd1 shares edges with 6 La, and corners with 6 La and 6 Pd (Pd–P–Pd 120°). Through its 3 As, Pd2 shares edges with 6 La, and corners with 6 La and 6 Pd (Pd–As–Pd 120°).", "The formation energy is relative to double hcp La, fcc Pd (ferromagnetic in r²SCAN, unlike the real metal; the moments lower that metal by about 10 meV per Pd atom), black As (not its usual form) and black P (measured enthalpies usually start from red P or else from white P, which lies higher).", "No lower state came from starting with parallel spins.", "It has no gap, as the valence and conduction bands overlap, by at least 0.45 eV."]}, "run_times": {"relaxation_and_ground_state": ["The learned potential PET-MAD, first guess at the structure, which DFT may not use (6 atoms): 9 s on 4 vCPUs (Intel Xeon).", "r²SCAN single point, 5 runs (6 atoms): from 10 s (320 k-points, light settings) to 19 s (1,008 k-points) on 4 vCPUs (AMD EPYC), summing to 69 s.", "r²SCAN relaxation (6 atoms, 405 k-points, 5 steps): 22 s on 4 vCPUs (AMD EPYC).", "r²SCAN single point with band energies, 2 runs (6 atoms, 405 k-points): 15 s (bands at 8 k-points) and 26 s (bands at 155 k-points) on 4 vCPUs (AMD EPYC).", "r²SCAN single point with band energies (6 atoms, 405 k-points, bands at 441 k-points): 14 s on 16 vCPUs (AMD EPYC).", "Together these used 13 vCPU-minutes."]}}